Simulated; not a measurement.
{"formula": "ZnIrF6", "space_group": "R-3", "property": "band gap and magnetic moments under pressure", "method": {"name": "r²SCAN, from cells of slightly less and more volume with the shape and atoms relaxed, at 0 K", "program": "The DFT code (and the DFT code for the ground state's spin–orbit coupling)", "known_error": "In our tests of r²SCAN on nine mostly stiff crystals without moments, the gap's dE/d ln V was on average 1.0 eV from the measured one and its dE/dP 7 meV per GPa, though a soft crystal's error per GPa can be many times that, and those tests say nothing of a magnet's slopes."}, "notes": ["The slopes leave out spin–orbit coupling, which can change them.", "The remaining notes are on the crystal's structure and ground state.", "The magnetic orders were compared without spin–orbit coupling, which is strong on Ir, and can change which is lowest.", "r²SCAN can choose the wrong magnetic order, or give one to a crystal that really has none."], "caution": "Some of these results are doubtful; see the notes after them.", "values": {"gap_slope_with_pressure_meV_per_GPa": -13.6, "gap_slope_with_log_volume_eV": 0.49, "least_direct_gap_slope_with_log_volume_eV": 0.72, "log_moment_slope_with_log_volume": 0.04, "hydrostatic_bulk_modulus_GPa": 36.1}, "structure": {"cell": {"a": 4.993, "c": 13.801}, "sites": [["Zn", "3a", 0, 0, 0], ["Ir", "3b", 0, 0, 0.5], ["F", "18f", 0.0097, 0.3592, 0.2491]], "relaxed_in": "r²SCAN", "starting_structure": "a calculated one, made by putting other elements into a structure from the Materials Project or the Crystallography Open Database and relaxing it with the learned potential PET-OMat"}, "ground_state": {"method": "r²SCAN", "program": "The DFT code, and the DFT code for spin–orbit coupling, in r²SCAN's locally collinear form", "energy_above_hull_meV_per_atom": 0, "band_gap_eV": 0.48, "band_gap_with_spin_orbit_eV": 0.67, "magnetic_order": "ferromagnetic", "kind_of_order_is_decided_in_this_method": false}, "notes_on_the_results": {"notes": ["With 2% less and more volume (steps of 0.02 in ln V), and the shape and atoms relaxed, in the same magnetic order, the pressure changes by +0.80 and −0.64 GPa, which is a bulk modulus of 36.1 GPa. Each 1% of volume changes a by 0.51% and c by −0.02%.", "The r²SCAN gap changes by −10 meV when squeezed and by +10 meV when stretched, so dE/d ln V is 0.49 eV and dE/dP is −13.6 meV per GPa.", "The least direct gap changes by −14 meV when squeezed and by +15 meV when stretched, so its dE/d ln V is 0.72 eV and its dE/dP is −20.0 meV per GPa.", "The integral of the spin density's size, which is 0.14 μB per atom, changes by −0.08% when squeezed and by +0.07% when stretched, so d ln m/d ln V is 0.04. The net moment doesn't change.", "A slope of under 1 eV in the volume is within the method's error, so even its sign is unsure.", "The remaining notes are on the crystal's structure and ground state.", "The magnetic order is undecided, since the lowest states are too close to rank with confidence.", "Without a U, the gap in r²SCAN of a compound with moments on an open d shell can be several times too narrow.", "Spin–orbit coupling takes the ground state's largest spin moment from 0.52 to 0.05 μB.", "The two runs' gaps are 0.69 eV with the coupling and 0.50 eV without it, and the gap that is given adds that change to the ground state's own.", "With spin–orbit coupling, Ir's spin density can point many ways within each atom, and r²SCAN has no unique form for that. The run with it takes the locally collinear form, which follows the spin's direction at each point. The gap and Ir's spin can depend strongly on that choice, and on the code. The projected form, which is the DFT code's default and takes only the spin along one axis, tends to give narrower gaps, and the multicollinear form wider ones. None is known to be the most accurate."]}, "run_times": {"this_property": ["r²SCAN relaxation in a fixed cell, 7 runs (8 atoms, 432 k-points, spin-polarised): from 8 s (1 step) to 17 s (4 steps) on 16 vCPUs (AMD EPYC), summing to 84 s.", "r²SCAN single point with band energies, 3 runs (8 atoms, 432 k-points, bands at 42 k-points, spin-polarised): 8 to 9 s each on 16 vCPUs (AMD EPYC), summing to 26 s.", "Together these used 29 vCPU-minutes."]}}